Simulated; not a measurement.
{"film": "amorphous TiSi₂O₆", "guest": "Ni", "method": "Plane-wave PAW DFT in our DFT code, at Γ, in fixed periodic cells with one added atom of the guest. Many starts were proposed by a learned potential, and r²SCAN found every structure here, with a cutoff of 330 eV, coarse grids and a held total spin. Energies are single points at those structures, with a free spin and the program's search for lower electronic states, in r²SCAN, r²SCAN+rVV10 and PBEsol at 570 eV, and in HSE06 and DD-PBE0 at 510 eV. (The cutoffs are smooth, and the program's warnings quote their upper ends, 10% higher.) Another method may prefer another site, spin or path than r²SCAN's. DD-PBE0 is PBE0 with 1/ε∞ of exact exchange, here 0.37. A full shell with a wide gap was tested for a magnetic state only in r²SCAN. There is no spin–orbit coupling, and no thermal or zero-point term. A cell's highest filled and lowest empty Kohn–Sham levels are given where they lie at the guest, shifted for its images, which can put them outside the gap.", "cells": "The film is modelled by 5 periodic cells, with no surface, which were chosen from 8 for a low energy and a wide gap. They were quenched from the melt, with springs to keep hot anions from pairing: 3 by the learned potential NEP89, under 1 GPa, at a median of about 10 K/ps and 2 by the learned potential PET-MAD-S 1.6 at a median of about 300 K/ps. The learned potential PET-MAD-S 1.6 then annealed each briefly and kept whichever of 210 or more local disturbances lowered it, and r²SCAN+rVV10 relaxed it to zero stress. This record uses 2 of them.", "check_against_measurements": "We found no measured energy of solution or charge level to check these against. Ten ions' bonds in silica, two silicate glasses and As₂Se₃ were a mean of 3.7% from those in X-ray absorption, and mostly too long, which missed our mark of 3%. The measured ions have compensating charges nearby, which these lack, and six are in a glass of another composition.", "known_errors": "Cells scatter by a median 0.14 eV, and in 10 trials another seed's first search moved the stablest energy by a mean of 0.15 eV (each about 6% of a typical one), and at worst by 0.65 eV. In cells four times as large, 9 energies at charge +1 moved by a mean of 0.02 eV (about 1%), 16 at +2 by 0.10 eV (2%), and 10 at higher charges by 0.25 eV (5%), and at worst by 0.53 eV. About a tenth of charged sites have a potential that is centred away from the guest, and can be further off. VASP's r²SCAN, at the same structures, differed from 21 energies of solution by a mean of 0.04 eV (1.5%). A search twice as hard found a site over 0.1 eV lower for 16 of 81 charges, and ended that much higher for 3. Real films have rarer and deeper sites, and other defects, than a few small cells do, and their density may differ.", "film_alone": {"atoms_in_a_cell": {"O": 72, "Si": 24, "Ti": 12}, "density_g_per_cm3": 2.47, "r²SCAN_permittivity_at_Γ_as_a_median_of_three_cells": {"static": 5.7, "optical": 2.7}, "gap_at_Γ_eV": {"r²SCAN": 3.78, "r²SCAN+rVV10": 3.78, "PBEsol": 3.38, "HSE06": 5.08, "DD-PBE0": 7.1}}, "definitions": "An energy of solution is that of moving one atom from its own crystal (ferromagnetic fcc Ni, relaxed in each semilocal method on a dense mesh), or from the vacuum, to the lowest site found in a cell. Any electrons go to or from the middle of that method's gap. A real contact sets another Fermi level, and each eV higher adds the charge × 1 eV, so a negative energy needn't mean that the metal dissolves. A charge is the whole cell's, and needn't be the guest's oxidation state. Its images are corrected by Kumagai and Oba's scheme. Charges from −1 to +3 were tried. A learned potential relaxed over 100 starts in a cell, in its voids and its bonds, and at each charge r²SCAN relaxed the lowest few and some others. In cell 1 r²SCAN also started from low sites found there for Mo, Ir and Ru. In cell 2 r²SCAN also started from low sites found there for Ir and Rh. The guest replaces no atom, so a slow reaction with the film could end lower. A charge has values only if r²SCAN leaves no loose electron, hole or spin in the film in at least half of the cells, though the film's own bonds may take up or give a pair of electrons. A level under 0 or over the gap lies in a band. Two of the film's atoms count as bonded up to 0.33 Å over their covalent radii's sum, unless both are Si, Ge, B or P and they share two or more N, O or C neighbours. A bond is listed as broken or made only if their distance also changes by over 0.5 Å, and a metal's contacts with metals, Si or Ge aren't listed.", "stablest_charge_at_mid-gap": {"r²SCAN": "+2", "r²SCAN+rVV10": "+2", "PBEsol": "+1", "HSE06": "+2", "DD-PBE0": "+2"}, "its_mean_energy_of_solution_eV": {"from_its_crystal": {"r²SCAN": 0.35, "r²SCAN+rVV10": 0.32, "PBEsol": 1.24}, "from_the_free_atom": {"r²SCAN": -4.24, "r²SCAN+rVV10": -4.52, "PBEsol": -4.22, "HSE06": -3.95, "DD-PBE0": -4.32}}, "references'_moments_μB": {"the_free_atom": 2.0, "an_atom_of_its_crystal": {"r²SCAN": 0.7, "r²SCAN+rVV10": 0.7, "PBEsol": 0.6}}, "mean_charge_levels_over_the_valence_edge_eV": {"r²SCAN": {"+3/+2": -0.56, "+2/+1": 2.1, "+1/0": 2.84}, "r²SCAN+rVV10": {"+3/+2": -0.55, "+2/+1": 2.12, "+1/0": 2.83}, "PBEsol": {"+3/+2": -0.49, "+2/+1": 1.33, "+1/0": 1.91}, "HSE06": {"+3/+2": -0.18, "+2/+1": 2.84, "+1/0": 4.35}, "DD-PBE0": {"+3/+2": 0.64, "+2/+1": 4.25, "+1/0": 5.93}}, "methods_agree_on": {"the_stablest_charge": false, "the_sign_from_its_crystal": true, "the_sign_from_the_free_atom": true}, "by_charge": {"0": {"mean_from_its_crystal_eV": {"r²SCAN": 1.51, "r²SCAN+rVV10": 1.49, "PBEsol": 1.46}, "mean_from_the_free_atom_eV": {"r²SCAN": -3.08, "r²SCAN+rVV10": -3.35, "PBEsol": -4.0, "HSE06": -1.84, "DD-PBE0": -1.24}, "r²SCAN_lowest_sites": {"cell 1": {"from_its_crystal_eV": 1.2, "film's_bonds_changed": {"made": {"Ti–O": 1}}, "neighbours_Å": "O 1.77, O 1.81, O 1.99", "guest's_Bader_charge_e": 0.37, "cell's_moment_μB": 0, "highest_filled_level": {"over_the_film's_valence_edge_eV": 1.7, "share_on_the_guest": 0.7}, "atoms_within_3.6_Å_of_the_guest_xyz": "O 1.35 -0.20 1.13; O -1.38 0.52 -1.05; O 0.90 -1.35 -1.15; Ti -2.23 0.86 0.58; Ti -0.15 1.97 -1.52; Ti 0.77 1.08 2.26; Ti 2.61 -0.81 -0.50; O -1.33 1.48 2.21; Ti -0.10 -2.32 -2.32; O 3.06 0.93 -0.81; O 0.67 3.20 -0.48; O 0.93 1.42 -2.85; O -3.16 -0.64 0.91; O -1.60 -2.83 -1.45"}, "cell 2": {"from_its_crystal_eV": 1.83, "film's_bonds_changed": "none", "neighbours_Å": "O 1.78, O 1.79", "guest's_Bader_charge_e": 0.37, "cell's_moment_μB": 0, "highest_filled_level": {"over_the_film's_valence_edge_eV": 2.76, "share_on_the_guest": 0.86}, "atoms_within_3.6_Å_of_the_guest_xyz": "O -1.53 0.62 0.67; O 1.54 -0.76 -0.53; Ti -2.41 -0.74 -0.36; Ti 1.20 -0.29 -2.36; O -1.89 -2.41 0.02; Si 2.15 -2.21 -0.09; Ti -1.82 1.17 2.40; O 0.03 -1.54 -2.94; O -2.40 -0.81 -2.17; O 0.64 1.30 -3.03; O 1.96 -2.42 1.48; O 2.38 2.27 1.25"}}}, "+1": {"mean_from_its_crystal_eV": {"r²SCAN": 0.56, "r²SCAN+rVV10": 0.56, "PBEsol": 1.24}, "mean_from_the_free_atom_eV": {"r²SCAN": -4.03, "r²SCAN+rVV10": -4.29, "PBEsol": -4.22, "HSE06": -3.65, "DD-PBE0": -3.62}, "r²SCAN_lowest_sites": {"cell 1": {"from_its_crystal_eV": 0.42, "charge_correction_in_that_eV": 0.24, "film's_bonds_changed": {"broken": {"Si–O": 1, "Ti–O": 1}, "made": {"Ti–O": 1}}, "neighbours_Å": "O 1.90, O 1.95, O 2.02, O 2.44, Ti 2.53", "guest's_Bader_charge_e": 0.83, "cell's_moment_μB": 1.0, "guest's_Hirshfeld_moment_μB": 0.97, "highest_filled_level": {"over_the_film's_valence_edge_eV": 2.0, "share_on_the_guest": 0.89}, "atoms_within_3.6_Å_of_the_guest_xyz": "O 0.53 1.47 -1.08; O -0.82 -1.60 0.76; O 0.26 1.31 1.51; O -0.11 -1.72 -1.73; Ti -0.74 2.40 0.27; Si -0.29 -2.62 -0.39; O -2.10 1.85 -0.82; Si 1.55 1.03 2.45; Si 1.82 1.96 -1.90; O -2.49 -0.71 -2.17; Si -1.19 -1.30 -2.92; O 2.90 1.10 1.57; Ti -2.20 -1.62 2.15; O 1.46 -0.43 3.13; O -1.15 -0.66 3.23; O 1.10 -3.33 0.07"}, "cell 2": {"from_its_crystal_eV": 0.7, "charge_correction_in_that_eV": 0.28, "film's_bonds_changed": "none", "neighbours_Å": "O 1.90, O 1.99, O 2.11", "guest's_Bader_charge_e": 0.82, "cell's_moment_μB": 1.0, "guest's_Hirshfeld_moment_μB": 0.99, "highest_filled_level": {"over_the_film's_valence_edge_eV": 2.87, "share_on_the_guest": 0.86}}}}, "+2": {"mean_from_its_crystal_eV": {"r²SCAN": 0.35, "r²SCAN+rVV10": 0.32, "PBEsol": 1.6}, "mean_from_the_free_atom_eV": {"r²SCAN": -4.24, "r²SCAN+rVV10": -4.52, "PBEsol": -3.86, "HSE06": -3.95, "DD-PBE0": -4.32}, "r²SCAN_lowest_sites": {"cell 1": {"from_its_crystal_eV": 0.26, "charge_correction_in_that_eV": 0.91, "film's_bonds_changed": {"broken": {"Si–O": 1, "Ti–O": 2}, "made": {"Ti–O": 4}}, "neighbours_Å": "O 1.89, O 2.06, O 2.11, O 2.11, O 2.15, O 2.23", "guest's_Bader_charge_e": 1.31, "cell's_moment_μB": 2.0, "guest's_Hirshfeld_moment_μB": 1.66, "highest_filled_level": {"over_the_film's_valence_edge_eV": -0.2, "share_on_the_guest": 0.39}, "atoms_within_3.6_Å_of_the_guest_xyz": "O -0.45 1.80 0.38; O 2.01 0.41 0.17; O 0.48 -1.92 -0.71; O 0.19 -0.26 2.09; O -1.93 -0.61 -0.71; O 0.67 0.82 -1.97; Si 2.19 1.03 -1.32; Ti -1.18 -2.10 -1.52; Ti 1.98 0.34 2.08; Si -1.80 2.18 1.12; Si -2.82 0.74 -1.10; Ti 1.12 -2.98 0.68; Si -0.46 1.77 -2.72; O -1.95 1.48 -2.23; O 2.28 -2.01 1.68; O -3.06 1.64 0.21; O -1.94 1.42 2.59; Ti -1.04 0.11 3.38"}, "cell 2": {"from_its_crystal_eV": 0.44, "charge_correction_in_that_eV": 1.03, "film's_bonds_changed": "none", "neighbours_Å": "O 1.95, O 1.97, O 2.02, O 2.04", "guest's_Bader_charge_e": 1.35, "cell's_moment_μB": 2.0, "guest's_Hirshfeld_moment_μB": 1.73, "lowest_empty_level": {"over_the_film's_valence_edge_eV": 1.31, "share_on_the_guest": 0.84}, "atoms_within_3.6_Å_of_the_guest_xyz": "O 1.33 1.25 -0.69; O 1.17 -0.43 1.53; O -1.00 -0.36 -1.72; O -1.30 1.23 0.97; O -1.40 2.17 -1.52; Ti 2.64 1.31 0.64; Si -1.08 1.03 -2.64; Si 2.45 -1.43 1.12; Si -2.24 2.08 -0.13; Si -1.85 0.73 2.50; O 1.97 -2.59 0.12; O -2.36 -0.75 2.17; Ti -1.97 -2.01 -2.04; O 3.47 -0.30 0.52; O -0.56 0.71 3.44; O 0.40 1.29 -3.29"}}}, "+3": {"mean_from_its_crystal_eV": {"r²SCAN+rVV10": 2.76, "PBEsol": 3.77}, "mean_from_the_free_atom_eV": {"r²SCAN+rVV10": -2.09, "PBEsol": -1.69, "HSE06": -1.22, "DD-PBE0": -1.41}, "r²SCAN_lowest_sites": {"cell 1": {"charge_correction_in_that_eV": 2.16, "film's_bonds_changed": {"broken": {"Si–O": 1, "Ti–O": 2}, "made": {"Ti–O": 4}}, "neighbours_Å": "O 1.80, O 1.94, O 1.96, O 1.96, O 2.09, O 2.22", "guest's_Bader_charge_e": 1.47, "cell's_moment_μB": 1.0, "guest's_Hirshfeld_moment_μB": 0.97, "lowest_empty_level": {"over_the_film's_valence_edge_eV": -0.69, "share_on_the_guest": 0.44}}, "cell 2": {"charge_correction_in_that_eV": 1.87, "film's_bonds_changed": {"made": {"Ti–O": 1}}, "neighbours_Å": "O 1.95, O 1.96, O 2.02, O 2.04", "guest's_Bader_charge_e": 1.34, "cell's_moment_μB": 3.0, "guest's_Hirshfeld_moment_μB": 1.72, "atoms_within_3.6_Å_of_the_guest_xyz": "O 1.38 1.14 -0.76; O 1.17 -0.56 1.47; O -1.03 -0.35 -1.70; O -1.36 1.16 0.99; O -1.40 2.15 -1.47; Ti 2.68 1.18 0.58; Si -1.08 1.05 -2.62; Si -2.29 2.03 -0.12; Si 2.44 -1.57 1.05; Si -1.88 0.67 2.53; O 1.96 -2.72 0.02; Ti -1.75 -2.10 -1.98; O -2.50 -0.78 2.26; O -0.55 0.55 3.41; O 3.48 -0.45 0.46; O 0.40 1.22 -3.30; Ti 1.26 0.46 3.30"}}}}, "charges_with_no_value": {"−1": "In r²SCAN an electron lies in the film, away from the guest, in most or all of the cells."}, "doubts": ["Some of these results are doubtful; see the notes after them."], "notes_on_the_results": {"doubts": ["At charge 0 in cell 1, the state in DD-PBE0 has opposite spins on different atoms, but the structure was found without spin.", "At charge 0 in cell 2, the state in DD-PBE0 has opposite spins on different atoms, but the structure was found without spin.", "At charge 0 in cell 2, the charge may only just stay at the guest, as it didn't in the search's first look, which can have been at another site.", "At charge +1 in cell 1, the film ends 0.06 eV lower in r²SCAN once the guest is taken out again, and that gain isn't counted.", "At charge +2 in cell 1, the film ends 0.06 eV lower in r²SCAN once the guest is taken out again, and that gain isn't counted.", "At charge +3 in cell 1, the film ends 0.06 eV lower in r²SCAN once the guest is taken out again, and that gain isn't counted.", "At charge +3 in cell 2, in r²SCAN, r²SCAN+rVV10, PBEsol and HSE06, a hole lies in the film, or in a new bond between its anions.", "At charge +3 in cell 2, in DD-PBE0, much of the spin lies in the film, away from the guest.", "At charge +3 in cell 2, the state in r²SCAN, r²SCAN+rVV10, PBEsol, HSE06 and DD-PBE0 has a moment of about 3 μB, but the structure was found with 1."]}, "run_times": ["the guest's starting places, by geometry alone, 2 runs: 10 s each on 4 vCPUs (AMD EPYC).", "relaxations with a learned potential, and not DFT, 20 runs (109 atoms): 3 to 27 s each on one shared H100.", "relaxations at each charge, in r²SCAN at the searches' cutoff, in our DFT code, 2 runs (109 atoms): 151 to 269 s each on one H100.", "relaxations at each charge, in r²SCAN at the searches' cutoff, in our DFT code, 12 runs (109 atoms): 460 to 3,551 s each on 4 vCPUs (AMD EPYC 9755).", "single points in r²SCAN, then r²SCAN+rVV10, then PBEsol, with the search for lower states, in our DFT code, 12 runs (108 to 109 atoms): 96 to 448 s each on 8 vCPUs (AMD EPYC, AMD EPYC 9755).", "single points in HSE06, then DD-PBE0, with the search for lower states, in our DFT code, 2 runs (108 atoms): 19 to 23 s each on one H200.", "relaxations of the film with the guest taken out, in r²SCAN at the searches' cutoff, in our DFT code, 2 runs (108 atoms): 465 to 832 s each on 4 vCPUs (AMD EPYC 9755).", "single points in r²SCAN, with the search for lower states, in our DFT code (108 atoms): 465 s on 8 vCPUs (AMD EPYC 9755).", "single points in HSE06, then DD-PBE0, with the search for lower states, in our DFT code, 10 runs (109 atoms): 32 to 82 s each on one H100.", "the free atom in r²SCAN, in our DFT code (1 atoms): 366 s on 8 vCPUs (AMD EPYC).", "the free atom in r²SCAN+rVV10, in our DFT code (1 atoms): 402 s on 8 vCPUs (AMD EPYC).", "the free atom in PBEsol, in our DFT code (1 atoms): 344 s on 8 vCPUs (AMD EPYC).", "the free atom in HSE06, in our DFT code (1 atoms): 171 s on 8 vCPUs (AMD EPYC).", "the free atom in DD-PBE0, in our DFT code (1 atoms): 208 s on 8 vCPUs (AMD EPYC 9755).", "the guest's own crystal, relaxed in r²SCAN, in our DFT code (1 atoms): 9 s on 8 vCPUs (AMD EPYC).", "the guest's own crystal, relaxed in r²SCAN+rVV10, in our DFT code (1 atoms): 8 s on 8 vCPUs (AMD EPYC).", "the guest's own crystal, relaxed in PBEsol, in our DFT code (1 atoms): 8 s on 8 vCPUs (AMD EPYC)."]}